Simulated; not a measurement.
{"formula": "VPt8", "space_group": "I4/mmm", "property": "lattice thermal conductivity", "of": {"temperature_K": 600}, "method": {"name": "the phonons' Boltzmann equation with three-phonon, four-phonon and isotope scattering but none by electrons, and wave-like tunnelling between branches, on forces from r²SCAN", "program": "The DFT code, phono3py 4.13 and FourPhonon 1.3, with our own scripts for the force constants", "known_error": "In our test on six metals, against the lattice's part in published calculations that have the electrons' scattering, three came within 15% and three were about 2 to 4 times too high, and four carbides and nitrides that we checked for their high values were 4 to 9 times too high."}, "notes": ["The conductivity is a mean over directions, for the perfect lattice as it is at 0 K, whether or not that survives to this temperature.", "The force constants were fitted to the forces in 86 randomly displaced supercells, without the long-range forces of Born charges, which need a gap.", "In r²SCAN the crystal has no gap, or one of under 0.1 eV. Heat that electrons carry, which is most of a good metal's, is left out, and so is their scattering of phonons. In our test, InAs, InSb and black phosphorus, whose calculated gaps are under 0.1 eV, came within 13% of their measured conductivities. Cu, TiC and θ-TaN came within 15% of the lattice's part in published calculations that have that scattering, but W was 4 times as high. Al was about 2 to 3.5 times as high as published even without it.", "The strongest bonds set the cubic forces' share, which says little of a loosely held atom.", "The carriers' medians are weighted by the heat that each mode carries, and that of the free path needn't be the product of the other two. These medians follow whichever modes still carry the heat, so more scattering can raise them.", "Branches are counted from the lowest at each wavevector.", "The phonons' mesh has 1,274 wavevectors, and a listed mode's share of the heat is that of all its equivalent wavevectors together. The modes nearest Γ also stand for the longer waves that the mesh misses, so their shares, and those of the lowest frequencies, depend on the mesh.", "Tunnelling between branches is in the conductivity, and is left out of the shares of the heat and of the medians. Tunnelling isn't calculated again for any figure in grains, with one isotope or without four-phonon scattering.", "The grains' walls are taken to scatter every phonon.", "This cell is nearly made up of copies of a smaller one, whose branches it folds together, so tunnelling's share isn't settled. In our test, on structures that a learned potential relaxed and with its forces, practically pure MgO, Si and AlN in cells of 16 to 64 atoms got 11 to 25% less conductivity than in their own cells, and up to 22% of it counted as tunnelling, against under 1%.", "The heat capacity and the diffusivity too are the vibrations' alone.", "The supercells' electrons are smeared by 0.2 eV, which weakens any anomaly that comes from the Fermi surface.", "Wavevectors q are in the reciprocal axes of the conventional cell.", "The values leave out spin–orbit coupling."], "structure": {"cell": {"a": 8.335, "c": 3.878}, "sites": [["V", "2a", 0, 0, 0], ["Pt", "8h", 0.3395, 0.3395, 0], ["Pt", "8i", 0.3281, 0, 0]], "relaxed_in": "r²SCAN", "starting_structure": "a calculated one from the Materials Project"}, "values": {"conductivity_W_per_m_K": 2.1, "conductivity_by_axis_W_per_m_K": {"a": 2.0, "b": 2.0, "c": 2.5}, "isotopically_pure_conductivity_W_per_m_K": 2.1, "conductivity_in_100_nm_grains_W_per_m_K": 1.9, "lattice_thermal_diffusivity_mm2_per_s": 0.78, "isochoric_heat_capacity_MJ_per_m3_K": 2.74, "heat_carriers": {"median_free_path_nm": 5.7, "median_speed_km_per_s": 1.8, "median_lifetime_ps": 2.7, "percent_of_heat_capacity_that_carries_half_the_heat": 2.5}, "frequency_below_which_heat_is_carried_cm-1": {"50%": 61, "90%": 133}, "percent_of_heat_by_frequency_cm-1": {"0 to 20": 7, "20 to 40": 22, "40 to 60": 19, "60 to 80": 14, "80 to 100": 11, "100 to 120": 9, "120 to 140": 11, "140 to 160": 4, "over 160": 3}, "percent_of_heat_by_branch": {"1": 17, "2": 15, "3": 28, "4": 4, "5": 2, "6": 3, "7 to 27": 32}, "modes_that_carry_the_most_heat": [{"branch": 3, "at": "q = (1/7, 0, 0)", "equivalent_wavevectors": 4, "frequency_cm-1": 24, "speed_km_per_s": 4.2, "lifetime_ps": 22, "percent_of_heat": 3.6}, {"branch": 3, "at": "q = (0, 0, 1/13)", "equivalent_wavevectors": 2, "frequency_cm-1": 27, "speed_km_per_s": 4.1, "lifetime_ps": 36, "percent_of_heat": 3.3}, {"branch": 3, "at": "q = (1/7, 0, 1/13)", "equivalent_wavevectors": 8, "frequency_cm-1": 38, "speed_km_per_s": 4.3, "lifetime_ps": 10, "percent_of_heat": 3.2}, {"branch": 3, "at": "q = (1/7, 1/7, 0)", "equivalent_wavevectors": 4, "frequency_cm-1": 34, "speed_km_per_s": 4.0, "lifetime_ps": 19, "percent_of_heat": 2.5}, {"branch": 3, "at": "q = (1/7, 1/7, 1/13)", "equivalent_wavevectors": 8, "frequency_cm-1": 45, "speed_km_per_s": 4.1, "lifetime_ps": 8.7, "percent_of_heat": 2.3}, {"branch": 1, "at": "q = (1/7, 0, 0)", "equivalent_wavevectors": 4, "frequency_cm-1": 11, "speed_km_per_s": 1.8, "lifetime_ps": 61, "percent_of_heat": 1.9}, {"branch": 3, "at": "q = (2/7, 1/7, 1/13)", "equivalent_wavevectors": 16, "frequency_cm-1": 61, "speed_km_per_s": 3.9, "lifetime_ps": 4.4, "percent_of_heat": 1.7}, {"branch": 3, "at": "q = (2/7, 1/7, 0)", "equivalent_wavevectors": 8, "frequency_cm-1": 52, "speed_km_per_s": 3.8, "lifetime_ps": 8.2, "percent_of_heat": 1.6}], "heat_capacity_weighted_anharmonic_linewidth_percent_of_frequency": 3.6, "cubic_forces_at_classical_thermal_displacements_percent_of_harmonic": 23, "four_phonon_percent_of_heat_carrying_phonons_scattering": 11, "tunnelling_percent_of_conductivity": null}, "ground_state": {"method": "r²SCAN", "program": "dft", "energy_above_hull_meV_per_atom": 0, "magnetic_order": "none"}, "notes_on_the_results": {"notes": ["The conductivity would be 12% higher without four-phonon scattering, and 1% lower in the relaxation-time approximation.", "Our own correction for the longest sound waves, which phono3py's mesh samples poorly, gives 8% of the conductivity.", "A separate calculation of its harmonic spectrum, by frozen waves, found no imaginary mode at its own wavevectors."]}, "run_times": {"this_property": ["Drawing of randomly displaced supercells: 1 s on 4 vCPUs (AMD EPYC).", "r²SCAN single point, 90 runs: from 19 s (27 atoms, 3×3×3 k-mesh) to 4.7 min (45 atoms, 42 k-points) on 16 vCPUs, summing to 2.1 h.", "phono3py and FourPhonon, phonon Boltzmann transport with three-phonon scattering and randomly sampled four-phonon processes, after a fit of force constants to given forces (9 atoms, 1,274 three-phonon q-points): 2.4 min on 16 vCPUs (Intel Xeon).", "Together these used 34 vCPU-hours."]}}